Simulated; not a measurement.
{"formula": "CaLaFeTiO6", "space_group": "Pc", "property": "dielectric response", "method": {"name": "r²SCAN+U (U = 2.5 eV on Fe and 1.4 eV on Ti) finite displacements for the vibrations and the Born charges, by forces and Berry phases, and HSE06 perturbation theory for the electronic permittivity, at 0 K, in its magnetic order", "program": "dft", "known_error": "In our tests of this method on magnetic insulators in which HSE06 gave a value, most of them with a U, the electronic permittivity was typically 5% from the measured one (12 crystals, whose mean errors reached 10%), and the static one typically 7% (15, many measured at room temperature, whose mean errors reached 21%)."}, "notes": ["Perturbation theory here doesn't take r²SCAN with spin, so the electronic permittivity is HSE06's, on the same structure.", "The indices and the reflectance, at normal incidence, hold well below the gap and above the vibrations, and the polarisability is by Clausius and Mossotti's relation. A single permittivity is a mean over directions, and the single index and the reflectance follow from the mean electronic permittivity. The principal indices are listed lowest first, and the birefringence is their spread.", "Tensors have x along a and y in the plane of a and b, and a Born tensor is that of the atom at its site's listed position, with a row for each direction of the field. An element's sites are numbered in the structure's order.", "The listed frequencies are harmonic, at Γ and transverse, with each degenerate set given once. Stability away from Γ wasn't calculated.", "The static permittivity is for a cell that keeps its shape, so it leaves out any part from a piezoelectric strain.", "The remaining notes are on the crystal's structure and ground state.", "In our tests on oxides, the gap in r²SCAN with a U missed measured ones by 0.5 eV on average, and was about as often too wide as too narrow.", "r²SCAN+U can choose the wrong magnetic order, or give one to a crystal that really has none."], "values": {"static_permittivity": 44.1, "electronic_permittivity": 5.07, "ionic_permittivity": 39.1, "refractive_index": 2.25, "principal_refractive_indices": [2.247, 2.249, 2.257], "birefringence": 0.011, "reflectance_below_the_gap": 0.148, "electronic_polarisability_Å3_per_formula_unit": 16.2, "static_permittivity_tensor": [[42.5, 0, -0.9], [0, 44.7, 0], [-0.9, 0, 45.2]], "electronic_permittivity_tensor": [[5.09, 0, -0.01], [0, 5.06, 0], [-0.01, 0, 5.05]], "born_charges_e": [{"site": "Ca", "mean": 2.45, "tensor": [[2.5, 0.14, -0.03], [0.09, 2.45, -0.02], [0.02, -0.04, 2.41]]}, {"site": "La", "mean": 4.25, "tensor": [[4.42, 0.28, -0.06], [0.3, 4.17, 0], [0.04, -0.07, 4.17]]}, {"site": "Fe", "mean": 4.43, "tensor": [[4.41, 0.26, 0.37], [-0.17, 4.42, -0.07], [-0.28, -0.09, 4.44]]}, {"site": "Ti", "mean": 6.1, "tensor": [[6.1, 0.27, -0.37], [-0.1, 6.07, 0.13], [0.19, 0.09, 6.13]]}, {"site": "O1", "mean": -2.92, "tensor": [[-3.07, 1.02, -0.11], [1.07, -3.51, -0.45], [-0.11, -0.45, -2.19]]}, {"site": "O2", "mean": -2.83, "tensor": [[-3.06, 1.07, 0.34], [1.04, -3.31, 0.01], [0.33, 0.03, -2.13]]}, {"site": "O3", "mean": -2.91, "tensor": [[-3.36, 1.02, 0.34], [1.05, -3.18, 0.18], [0.36, 0.24, -2.18]]}, {"site": "O4", "mean": -2.84, "tensor": [[-1.95, 0.07, -0.14], [0.14, -2.27, -0.07], [-0.2, -0.09, -4.28]]}, {"site": "O5", "mean": -2.91, "tensor": [[-2.72, 0.08, -0.21], [0.14, -1.77, -0.04], [-0.2, -0.06, -4.26]]}, {"site": "O6", "mean": -2.83, "tensor": [[-3.29, 1.04, -0.12], [1.07, -3.08, -0.25], [-0.14, -0.18, -2.11]]}], "infrared_active_frequencies_cm-1": [91, 102, 105, 135, 155, 156, 158, 159, 163, 165, 171, 171, 174, 178, 188, 202, 211, 224, 226, 228, 237, 237, 250, 257, 276, 280, 293, 298, 304, 319, 322, 332, 339, 363, 367, 371, 372, 375, 429, 440, 441, 443, 450, 469, 470, 474, 483, 490, 494, 516, 517, 526, 542, 544, 672, 717, 747], "permittivity_that_each_adds": [0.55, 0.22, 0.18, 0.09, 5.83, 2.97, 0.01, 0.44, 0.08, 0.02, 2.72, 0.26, 0.72, 0.07, 0.03, 1.85, 1.64, 3.65, 5.8, 1.52, 0.51, 4.75, 0.38, 0.55, 0.4, 0.09, 0.1, 0.43, 0.03, 0.54, 0.01, 0.06, 0.03, 0.13, 0.27, 0.56, 0.22, 0.25, 0.0, 0.02, 0.02, 0.04, 0.01, 0.0, 0.0, 0.0, 0.0, 0.01, 0.01, 0.08, 0.28, 0.37, 0.26, 0.0, 0.0, 0.0, 0.0], "other_optical_frequencies_cm-1": [], "highest_polar_longitudinal_frequency_cm-1": 747}, "structure": {"cell": {"a": 5.474, "b": 5.533, "c": 9.497, "beta": 125.18}, "sites": [["Ca", "2a", 0, 0.2071, 0], ["La", "2a", 0.4849, 0.2808, 0.5007], ["Fe", "2a", 0.7397, 0.2508, 0.2497], ["Ti", "2a", 0.2419, 0.2497, 0.7516], ["O", "2a", 0.0672, 0.0318, 0.2889], ["O", "2a", 0.4032, 0.4649, 0.2071], ["O", "2a", 0.4827, 0.0372, 0.7122], ["O", "2a", 0.5682, 0.2658, 0.9963], ["O", "2a", 0.9227, 0.2293, 0.5038], ["O", "2a", 0.9966, 0.456, 0.7921]], "relaxed_in": "r²SCAN+U (U = 2.5 eV on Fe and 1.4 eV on Ti)", "starting_structure": "a calculated one from the Materials Project"}, "ground_state": {"method": "r²SCAN+U", "program": "dft", "energy_above_hull_meV_per_atom": 13, "magnetic_order": "antiferromagnetic"}, "notes_on_the_results": {"notes": ["Of the 39.1 that the ions add to the mean permittivity, 5.83 comes from the vibration at 155 cm⁻¹ (kinetic energy 59% O and 21% La), 5.80 from that at 226 cm⁻¹ (44% Fe, 32% O and 14% Ti) and 4.75 from that at 237 cm⁻¹ (48% Fe, 27% O and 16% Ti). The lowest vibration that adds 0.1 or more is at 91 cm⁻¹ (88% La), and adds 0.55. The polar vibrations' mean frequency, weighted by what each adds and taken over inverse squares, is 192 cm⁻¹.", "The lowest optical vibration's kinetic energy is 88% La, and the highest one's 100% O.", "For comparison, the crystal was relaxed again and calculated wholly in PBEsol, with a U of 3.5 eV on Fe. Its volume there is 1.5% smaller. Its gap on the k-mesh is then 1.91 eV. That gives a mean electronic permittivity of 6.38 and a static one of 51.6, with the lowest vibration at 91 cm⁻¹. That relaxation, and any run in PBEsol with phonons or Berry phases, count in this record's times, but not in its values."]}, "run_times": {"this_property": ["r²SCAN+U finite-difference Γ-point phonons with their ground state (40 atoms, 32 k-points, spin-polarised): 46 min on 16 vCPUs (AMD EPYC).", "r²SCAN+U single point with Berry-phase polarisation, 61 runs (40 atoms, 54 k-points, spin-polarised): 42 s to 1.7 min each on 16 vCPUs, summing to 72 min.", "HSE06 single point (40 atoms, 12 k-points, spin-polarised): 95 s on 16 vCPUs (AMD EPYC).", "HSE06 DFPT permittivity and Born charges with their ground state (40 atoms, 12 k-points, further k-points of its own for the field's response, spin-polarised): 14 min on 32 vCPUs (AMD EPYC).", "PBEsol+U single point, 2 runs (40 atoms, spin-polarised): 22 s (24 k-points) and 65 s (96 k-points) on 16 vCPUs (AMD EPYC).", "PBEsol+U relaxation (40 atoms, 24 k-points, spin-polarised, 6 steps): 34 s on 16 vCPUs (AMD EPYC).", "PBEsol+U single point with band energies, 2 runs (40 atoms, 96 k-points, spin-polarised): 92 s (bands at 28 k-points) and 2.4 min (bands at 73 k-points) on 16 vCPUs (AMD EPYC).", "PBEsol+U DFPT Γ-point phonons, permittivity and Born charges with their ground state (40 atoms, 32 k-points, further k-points of its own for the field's response, spin-polarised): 13 min on 16 vCPUs (AMD EPYC).", "Together these used 44 vCPU-hours."]}}